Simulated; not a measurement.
{"film": "amorphous In–Zn oxide (In:Zn = 1:5)", "defect": "one added H", "series": "Added H atoms in amorphous In–Zn oxide (In:Zn = 1:5), from site to site", "method": "Plane-wave PAW DFT in our DFT code, at the one k-point (¼, ¼, ¼) and at the film's own fixed lattice. r²SCAN found the structures, with the middle of a smooth cutoff at 330 eV in the searches and then at 540 eV. HSE06, DD-PBE0 and HISS are single points at those structures, at 510 eV. DD-PBE0 has 1/ε∞ = 0.253 of exact exchange, by the film's calculated ε∞, and HISS is a double range-separated hybrid. An even number of electrons was relaxed without spin, and then tested for a lower magnetic state in r²SCAN, but in the hybrids only at saddles with a narrow gap. \"HSE06, relaxed\" is no single point, but has each structure converged again in HSE06. At each charge DFT relaxed starting structures about the site, and for a full shell that stayed there a learned potential proposed more. The lowest form at the site was taken, which needn't be the lowest in the cell. Where hops were searched, it then settled, step by step, into any lower minimum that it reaches with its electrons kept, either over less than 0.2 eV or, if that minimum is no hop away, by a way no higher than its lowest hop. Values are for the settled form unless they say otherwise. H was searched throughout one sphere, of radius 3.5 Å about an O, so its forms lie at different places. At +1 it's a hydroxyl. At −1 it was searched as H⁻ on metal, and separately as a hydroxyl beside two electrons that metals trap within 4.2 Å of the H, and a level takes the lower of those in each method unless it says otherwise. That second search mostly began by drawing two metals together as the O between them made way. It had no learned potential, hops or settling, so how fast its form arises is unknown, and charge 0 wasn't started from it. A hop moves an O or H by over 1.5 Å to another site, or changes what an H is bonded to. It keeps any trapped electrons at every minimum and saddle on its way, and in r²SCAN has a barrier back of at least 0.15 eV. Its barrier is r²SCAN's highest saddle over the start, with no zero-point energy or correction for images. Where it has several, those within 0.1 eV of that one were tested too, and some lower ones, as where its prefactor is large. Its rate adds the waiting time over any of them that lengthens the wait by a quarter or more in some method. An untested one may still be the slowest. A rate is along that one way, and counts no time in any minimum but the start. A hop's end may fall further. A single hop may be undone, so these aren't the activation energies of diffusion. Climbing-image nudged elastic bands (NEBs) ran towards the likeliest neighbouring minima. A saddle was sought at each hump, and any that converged was relaxed down both sides, until saddles, or NEBs with no hump, joined the two ends, or a few rounds had run. The lowest hops found are given, with each sort of end in turn. Rates are from harmonic transition-state theory with quantum modes and no thermal expansion, times Skodje and Truhlar's tunnelling factor for a parabolic barrier. A prefactor is one saddle's rate divided by exp(−barrier/kT), so it includes the zero-point energy, which the barrier leaves out. Every method's rate has r²SCAN's prefactor, in which any other mode within 15 cm⁻¹ of zero counts as 15. The modes are the whole cell's, at the lower cutoff. Structures and charges are r²SCAN's. In, Ga and Zn count as bonded to O within 2.65, 2.35 and 2.5 Å, and to H within 2.45, 2.2 and 2.25. A bond to O is broken or made if it passes that by 0.15 Å on both sides. Coordinates are in Å from the O, the vacant site, the H or the middle of two H.", "film's_making": "The film is modelled by 6 cubic, periodic and stoichiometric cells of 150 atoms, with no surface and no hydrogen of their own. A learned potential cooled each from a melt, at 30 K/ps from 1,900 to 700 K, at no pressure. Most compositions were cooled more slowly, but those like this one then tend to crystallise. 2 more of this film's cells were dropped for beginning to crystallise. r²SCAN relaxed the cells to zero pressure, though a cube keeps a shear stress of about 1 GPa, and aged them: it put a vacancy (neutral, and +2) or a proton at each O, or a hydride beside each metal atom, relaxed, undid that and relaxed again, and kept any form that was over 0.04 eV lower with no O–O or metal–metal bond. A wider search can still find lower ones. A sputtered or ALD film isn't made so, and its structure may differ.", "known_errors": "At 34 sites r²SCAN's search was repeated with twice the effort and another seed. Of their 50 lowest barriers, 37 stayed within 0.05 eV. The rest moved by a median of 24%, and three several-fold, mostly as the defect began in another form. At the full cutoff and with opposite finite differences, 12 hops' r²SCAN prefactors moved by 0.08 of a decade (root mean square; 20%), but the harmonic approximation itself wasn't tested. Converged again in cells eight times as large, in r²SCAN at the lower cutoff, 61 barriers moved by 0.10 eV (root mean square; 12% of their mean), and most where the defect rearranges the film widely. Nine more had saddles whose filled level lay over r²SCAN's conduction edge or within 0.3 eV of it, and at least four of those ionised. Even with their electrons kept at the defect, the nine fell by 25% on average (17% in HSE06 at those structures), and two by over 75%. At the same structures, 31 r²SCAN barriers differed in VASP by 0.05 eV (root mean square; 6%). Against the RPA at the same structures, 36 barriers of defects with H were on average 12% lower in r²SCAN, and 7 to 8% in HSE06 and DD-PBE0, while HISS's scattered by 12%. For 24 of bare vacancies, the root mean square difference was 5% in HSE06 and DD-PBE0, 10% in r²SCAN and 14% in HISS. ", "lab_check": "We found no measurement of single hops in a film, or of H⁻'s, so only H⁺'s long-range diffusion was tested. For H⁺ in crystalline In₂O₃, HSE06's diffusivity at 450 °C was 6 times the measured one, within our bar of 30 times, but its activation energy was 44% (0.21 eV) too high, which misses our bar of 25%. In amorphous InGaZnO₄, HSE06's diffusivity (a geometric mean of eight cells) was off from four measured ones by a factor of 12 (from the logarithms' root mean square), within the bar of 30, being about 12 times too low at 100 °C and 19 times too high at 400. Its activation energy was 54% (0.44 eV) over the slope through those four, which misses the bar of 25%, and the other methods' were 46 to 68% over. The search was widened after the first comparison, in which HSE06 had a factor of 14 and 61%. The four are from one study, by way of a later paper's figure, of films rich in H whose ratio we took to be 1:1:1, and don't lie on one line: deuterium's slope up to 200 °C is 0.89 eV, and H's from 300 °C is 1.29. In crystalline ZnO, where we set no bar as measured slopes disagree, HSE06's diffusivity at 300 °C was about 85 times two measured ones, which traps may lower. Models of films' anneals and transistors' drift that were built on like calculations have missed their tests against measurements.", "cell": {"atoms": "In12 Zn60 O78", "side_Å": 12.18, "film's_density_g/cm³": 5.92}, "site": "cell 5, site 147, an O that was chosen at random, apart from its cell's others", "charges": [{"charge": "+1", "start": {"hydrogen_is": "a hydroxyl", "hydrogen": [{"nearest_O_Å": 1.011, "next_O_Å": 1.58, "between_those_O_Å": 2.59, "nearest_O's_metals": "Zn at 2.03 Å (4 O), In at 2.24 Å (6 O), In at 2.26 Å (5 O)", "Bader_charge_e": 0.61}]}, "search": "14 relaxations at neighbouring places, 25 NEBs and 26 saddles", "hops": [{"hop": "the proton moves to another O", "saddles_on_the_way": 3, "H_moves_Å": [2.68], "film's_change": {"furthest_move": "Zn by 1.15 Å", "move_over_0.5_Å": "2 Zn", "bonds_broken": "2 Zn–O", "bonds_made": "1 In–O and 1 Zn–O"}, "saddle": {"its_unstable_mode_moves_most": "H", "hydrogen": [{"nearest_O_Å": 1.179, "next_O_Å": 1.28, "between_those_O_Å": 2.46, "nearest_O's_metals": "Zn at 2.03 Å (4 O), Zn at 2.09 Å (4 O), Zn at 2.23 Å (4 O), In at 2.34 Å (5 O)", "Bader_charge_e": 0.61}], "atoms_within_3.5_Å_of_the_moving_H_xyz": "H 0.00 0.00 0.00; O -0.92 -0.16 -0.72; O 0.94 0.01 0.88; Zn -1.65 -0.68 1.17; Zn 0.35 0.83 -2.26; O 1.89 1.22 -1.25; Zn -1.00 -2.16 -1.04; O -0.51 2.66 0.30; O -0.66 -2.49 0.89; In 2.67 -0.66 -0.06; Zn 0.45 0.37 2.71; In 1.54 2.26 0.60; O -1.52 0.66 2.56; In -2.60 1.24 -1.56", "imaginary_wavenumber_cm⁻¹": 783}, "end": {"hydrogen_is": "a hydroxyl", "hydrogen": [{"nearest_O_Å": 0.973, "next_O_Å": 2.24, "between_those_O_Å": 3.17, "nearest_O's_metals": "Zn at 2.06 Å (4 O), Zn at 2.07 Å (4 O), In at 2.25 Å (5 O)", "Bader_charge_e": 0.58}]}, "end_over_the_start_eV": {"r²SCAN": 0.68, "HSE06": 0.79, "DD-PBE0": 0.79, "HISS": 0.85}, "barrier_eV": {"r²SCAN": 0.85, "HSE06": 0.95, "DD-PBE0": 0.96, "HISS": 1.06, "HSE06, relaxed": 0.95}, "barrier's_range_across_methods": {"eV": 0.22, "percent_of_their_mean": 23}, "zero-point_change_eV": -0.13, "rates": {"100 °C": {"prefactor_THz": 360.0, "log10_of_the_rate_per_second": {"r²SCAN": 3.1, "HSE06": 1.7, "DD-PBE0": 1.6, "HISS": 0.2, "HSE06, relaxed": 1.7}, "range_in_decades": 3.0, "H's_rate_over_D's": 2.9}, "250 °C": {"prefactor_THz": 140.0, "log10_of_the_rate_per_second": {"r²SCAN": 6.0, "HSE06": 5.0, "DD-PBE0": 4.9, "HISS": 3.9, "HSE06, relaxed": 5.0}, "range_in_decades": 2.1, "H's_rate_over_D's": 2.2}, "400 °C": {"prefactor_THz": 85.0, "log10_of_the_rate_per_second": {"r²SCAN": 7.6, "HSE06": 6.8, "DD-PBE0": 6.8, "HISS": 6.0, "HSE06, relaxed": 6.8}, "range_in_decades": 1.6, "H's_rate_over_D's": 1.9}}, "notes": ["At the end, relaxing in HSE06 led to another structure, with a move of 0.9 Å, so that has no value."]}, {"hop": "the proton moves to another O", "saddles_on_the_way": 1, "H_moves_Å": [2.91], "film's_change": {"furthest_move": "O by 0.49 Å", "bonds_made": "1 In–O"}, "saddle": {"its_unstable_mode_moves_most": "H", "hydrogen": [{"nearest_O_Å": 1.182, "next_O_Å": 1.28, "between_those_O_Å": 2.42, "nearest_O's_metals": "Zn at 1.98 Å (4 O), In at 2.20 Å (6 O), In at 2.29 Å (6 O)", "Bader_charge_e": 0.58}], "atoms_within_3.5_Å_of_the_moving_H_xyz": "H 0.00 0.00 0.00; O -1.07 -0.09 0.49; O 1.18 -0.33 -0.36; In 0.45 -1.64 1.21; Zn -1.80 0.41 -1.28; Zn 1.56 1.72 -0.57; Zn 1.20 -0.43 -2.35; O -0.80 -0.70 -2.51; O 0.89 2.34 1.26; Zn -1.29 2.68 0.75; O -1.41 2.43 -1.28; O 0.42 -0.34 3.07; In -1.85 -0.12 2.55; O 1.26 1.52 -2.49; O -0.11 -3.20 -0.17; Zn -0.90 -2.54 -1.95"}, "end": {"hydrogen_is": "a hydroxyl", "hydrogen": [{"nearest_O_Å": 0.988, "next_O_Å": 1.86, "between_those_O_Å": 2.85, "nearest_O's_metals": "Zn at 2.05 Å (4 O), In at 2.22 Å (6 O), In at 2.28 Å (6 O)", "Bader_charge_e": 0.59}]}, "end_over_the_start_eV": {"r²SCAN": 0.3, "HSE06": 0.36, "DD-PBE0": 0.36, "HISS": 0.41, "HSE06, relaxed": 0.35}, "barrier_eV": {"r²SCAN": 1.16, "HSE06": 1.24, "DD-PBE0": 1.25, "HISS": 1.38, "HSE06, relaxed": 1.24}, "barrier's_range_across_methods": {"eV": 0.22, "percent_of_their_mean": 18}, "notes": ["It has no rates, as the start or the saddle has another imaginary mode, or the saddle none."]}, {"hop": "the proton moves to another O", "saddles_on_the_way": 2, "H_moves_Å": [2.87], "film's_change": {"furthest_move": "Zn by 0.89 Å", "move_over_0.5_Å": "3 Zn and 1 O", "bonds_broken": "3 Zn–O", "bonds_made": "1 In–O and 3 Zn–O"}, "saddle": {"its_unstable_mode_moves_most": "H", "hydrogen": [{"nearest_O_Å": 1.18, "next_O_Å": 1.31, "between_those_O_Å": 2.49, "nearest_O's_metals": "Zn at 2.03 Å (4 O), Zn at 2.06 Å (4 O), Zn at 2.14 Å (5 O), Zn at 2.24 Å (5 O)", "Bader_charge_e": 0.61}], "atoms_within_3.5_Å_of_the_moving_H_xyz": "H 0.00 0.00 0.00; O 0.28 -0.19 -1.13; O -0.39 0.21 1.23; Zn -1.58 0.70 -1.30; Zn 0.01 -2.19 -1.32; In 1.23 -1.12 2.03; Zn 2.41 -0.35 -1.19; O -1.18 2.44 -0.48; O 0.57 -2.63 0.69; Zn -0.73 2.29 1.40; O 2.69 -0.28 0.82; O -1.98 -2.41 -1.19; In -1.75 -0.39 2.83; Zn 0.43 0.31 -3.31; In 2.67 1.98 0.73; O -3.38 0.35 -0.61; O 1.14 2.64 1.95", "imaginary_wavenumber_cm⁻¹": 908}, "end": {"hydrogen_is": "a hydroxyl", "hydrogen": [{"nearest_O_Å": 0.972, "next_O_Å": 2.18, "between_those_O_Å": 3.14, "nearest_O's_metals": "Zn at 1.98 Å (4 O), Zn at 2.01 Å (5 O), Zn at 2.08 Å (6 O)", "Bader_charge_e": 0.56}]}, "end_over_the_start_eV": {"r²SCAN": 0.62, "HSE06": 0.71, "DD-PBE0": 0.71, "HISS": 0.79, "HSE06, relaxed": 0.71}, "barrier_eV": {"r²SCAN": 1.18, "HSE06": 1.29, "DD-PBE0": 1.3, "HISS": 1.54, "HSE06, relaxed": 1.3}, "barrier's_range_across_methods": {"eV": 0.36, "percent_of_their_mean": 27}, "zero-point_change_eV": -0.21, "rates": {"100 °C": {"prefactor_THz": 99000.0, "log10_of_the_rate_per_second": {"r²SCAN": 1.0, "HSE06": -0.5, "DD-PBE0": -0.6, "HISS": -3.8, "HSE06, relaxed": -0.5}, "range_in_decades": 4.8, "H's_rate_over_D's": 3.3}, "250 °C": {"prefactor_THz": 31000.0, "log10_of_the_rate_per_second": {"r²SCAN": 5.1, "HSE06": 4.0, "DD-PBE0": 3.9, "HISS": 1.7, "HSE06, relaxed": 4.0}, "range_in_decades": 3.4, "H's_rate_over_D's": 2.4}, "400 °C": {"prefactor_THz": 17000.0, "log10_of_the_rate_per_second": {"r²SCAN": 7.4, "HSE06": 6.6, "DD-PBE0": 6.5, "HISS": 4.7, "HSE06, relaxed": 6.5}, "range_in_decades": 2.7, "H's_rate_over_D's": 2.0}}, "notes": ["Its prefactor is unusually large, as the modes are much softer at the saddle. The harmonic rate may be too high, or another of its saddles may limit it."]}]}, {"charge": "−1", "start": {"hydrogen_is": "H on metal", "hydrogen": [{"nearest_O_Å": 2.612, "its_metals": "In at 1.78 Å (5 O)", "Bader_charge_e": -0.41}]}, "search": "22 relaxations at neighbouring places, 13 NEBs and 19 saddles", "ionising": "It can give electrons to the conduction band, as it becomes a hydroxyl. In r²SCAN the lowest such way found has its top 1.15 eV over the start. That is only an upper bound, and has no rate, since the band lies well over its true edge at this k-point. That way is lower than any hop that was found at this charge, so in r²SCAN it would probably ionise first.", "hops": [{"hop": "H moves among the metals", "saddles_on_the_way": 1, "H_moves_Å": [3.46], "film's_change": {"furthest_move": "O by 1.27 Å", "move_over_0.5_Å": "2 O and 2 Zn", "bonds_broken": "3 Zn–O", "bonds_made": "1 In–O and 3 Zn–O"}, "saddle": {"its_unstable_mode_moves_most": "H", "hydrogen": [{"nearest_O_Å": 2.043, "its_metals": "Zn at 1.55 Å (4 O), In at 1.88 Å (4 O), Zn at 2.17 Å (4 O)", "Bader_charge_e": -0.41}], "atoms_within_3.5_Å_of_the_moving_H_xyz": "H 0.00 0.00 0.00; Zn -1.39 0.67 0.20; In 0.82 0.17 -1.68; O 1.79 -0.97 -0.16; Zn 1.06 -0.56 1.81; O -0.90 -0.50 2.03; O -0.47 1.86 -1.49; O -2.87 -0.33 -0.56; O -0.37 -1.25 -2.75; In 0.93 -2.97 -0.15; O -1.17 -2.90 -0.06; Zn -2.01 -1.92 -1.51; O -1.88 2.25 1.24; O 0.99 -2.60 1.99; In 0.23 3.42 -0.23; Zn -1.56 1.03 2.90; Zn -1.34 -2.40 2.14", "imaginary_wavenumber_cm⁻¹": 498}, "end": {"hydrogen_is": "H on metal", "hydrogen": [{"nearest_O_Å": 2.343, "its_metals": "Zn at 1.68 Å (4 O), Zn at 1.88 Å (4 O), In at 1.96 Å (4 O)", "Bader_charge_e": -0.45}]}, "end_over_the_start_eV": {"r²SCAN": 1.0, "HSE06": 1.04, "DD-PBE0": 1.06, "HISS": 1.22, "HSE06, relaxed": 1.04}, "barrier_eV": {"r²SCAN": 1.4, "HSE06": 1.45, "DD-PBE0": 1.46, "HISS": 1.6, "HSE06, relaxed": 1.45}, "barrier's_range_across_methods": {"eV": 0.19, "percent_of_their_mean": 13}, "zero-point_change_eV": -0.01, "rates": {"100 °C": {"prefactor_THz": 59.0, "log10_of_the_rate_per_second": {"r²SCAN": -5.2, "HSE06": -5.8, "DD-PBE0": -6.0, "HISS": -7.8, "HSE06, relaxed": -5.8}, "range_in_decades": 2.6, "H's_rate_over_D's": 1.0}, "250 °C": {"prefactor_THz": 71.0, "log10_of_the_rate_per_second": {"r²SCAN": 0.3, "HSE06": -0.1, "DD-PBE0": -0.2, "HISS": -1.5, "HSE06, relaxed": -0.1}, "range_in_decades": 1.9, "H's_rate_over_D's": 1.1}, "400 °C": {"prefactor_THz": 79.0, "log10_of_the_rate_per_second": {"r²SCAN": 3.4, "HSE06": 3.0, "DD-PBE0": 3.0, "HISS": 1.9, "HSE06, relaxed": 3.1}, "range_in_decades": 1.5, "H's_rate_over_D's": 1.2}}}, {"hop": "H moves among the metals", "saddles_on_the_way": 1, "H_moves_Å": [3.39], "film's_change": {"furthest_move": "O by 0.93 Å", "move_over_0.5_Å": "2 O, 1 In and 1 Zn", "bonds_broken": "1 In–O and 2 Zn–O", "bonds_made": "2 Zn–O"}, "saddle": {"its_unstable_mode_moves_most": "H", "hydrogen": [{"nearest_O_Å": 2.296, "its_metals": "In at 1.81 Å (3 O), Zn at 2.01 Å (4 O), Zn at 2.04 Å (4 O)", "Bader_charge_e": -0.36}], "atoms_within_3.5_Å_of_the_moving_H_xyz": "H 0.00 0.00 0.00; In -1.07 -1.31 -0.64; Zn 0.80 -0.52 1.77; Zn 0.25 1.29 -1.56; O -1.10 -0.21 2.01; O 0.45 -1.05 -2.10; O -0.65 2.33 -0.15; O 1.92 -1.50 0.48; Zn -0.97 1.82 1.75; O -2.70 -0.06 -0.80; O 2.01 1.02 1.81; O 2.16 1.63 -1.33; Zn 2.39 2.32 0.52; In 2.11 -2.23 -1.47; Zn 3.38 -0.09 0.52; In -3.20 -0.13 1.30", "imaginary_wavenumber_cm⁻¹": 81}, "end": {"hydrogen_is": "H on metal", "hydrogen": [{"nearest_O_Å": 2.35, "its_metals": "Zn at 1.73 Å (4 O), In at 1.80 Å (4 O)", "Bader_charge_e": -0.41}]}, "end_over_the_start_eV": {"r²SCAN": 1.4, "HSE06": 1.39, "DD-PBE0": 1.4, "HISS": 1.42, "HSE06, relaxed": 1.39}, "barrier_eV": {"r²SCAN": 1.63, "HSE06": 1.66, "DD-PBE0": 1.67, "HISS": 1.78, "HSE06, relaxed": 1.66}, "barrier's_range_across_methods": {"eV": 0.14, "percent_of_their_mean": 9}, "zero-point_change_eV": -0.01, "rates": {"100 °C": {"prefactor_THz": 160.0, "log10_of_the_rate_per_second": {"r²SCAN": -7.9, "HSE06": -8.2, "DD-PBE0": -8.3, "HISS": -9.8, "HSE06, relaxed": -8.2}, "range_in_decades": 2.0, "H's_rate_over_D's": 1.0}, "250 °C": {"prefactor_THz": 180.0, "log10_of_the_rate_per_second": {"r²SCAN": -1.5, "HSE06": -1.7, "DD-PBE0": -1.8, "HISS": -2.9, "HSE06, relaxed": -1.7}, "range_in_decades": 1.4, "H's_rate_over_D's": 1.0}, "400 °C": {"prefactor_THz": 180.0, "log10_of_the_rate_per_second": {"r²SCAN": 2.0, "HSE06": 1.8, "DD-PBE0": 1.8, "HISS": 0.9, "HSE06, relaxed": 1.9}, "range_in_decades": 1.1, "H's_rate_over_D's": 1.0}}}]}], "note_on_the_runs": "A run of rough relaxations has up to four, with the time of all and the steps of the longest.", "run_times": ["rough r²SCAN relaxations of a search, in our DFT code, 10 runs (151 atoms): 71 to 280 s each on 8 vCPUs (AMD EPYC).", "rough r²SCAN bands, with their saddles and descents, in our DFT code, 38 runs (151 atoms): 84 to 1,957 s each on 8 vCPUs (AMD EPYC).", "r²SCAN saddle search and single point, in our DFT code, 6 runs (151 atoms): 138 to 197 s each on 8 vCPUs (AMD EPYC).", "single points in HSE06, DD-PBE0, HISS, with the search for lower states, in our DFT code, 10 runs (151 atoms): 32 to 43 s each on one H200.", "HSE06 saddle search and single point, in our DFT code, 5 runs (151 atoms): 20 to 24 s each on one H200.", "r²SCAN relaxation and single point, in our DFT code, 5 runs (151 atoms): 125 to 306 s each on 8 vCPUs (AMD EPYC, Intel Xeon).", "HSE06 relaxation and single point, in our DFT code, 5 runs (151 atoms): 17 to 19 s each on one H200.", "the whole cell's rough r²SCAN force constants, by finite differences, in our DFT code, 7 runs (151 atoms): 128 to 147 s each on one H200.", "the whole cell's rough r²SCAN force constants, by finite differences, in our DFT code (151 atoms): 139 s on one H100.", "single points in r²SCAN, HSE06, DD-PBE0, HISS, with the search for lower states, in our DFT code, 2 runs (151 atoms): 35 to 37 s each on one H100."]}